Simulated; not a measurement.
{"formula": "Cs2AcUS4", "space_group": "P2/m", "property": "band gap", "method": {"name": "HSE06, without phonons or spin–orbit coupling", "program": "dft", "known_error": "We have no test on such magnets, and in our tests on four magnetic dioxides of actinides HSE06 missed the measured gap by 0.3 eV on average."}, "notes": ["HSE06 with spin–orbit coupling isn't set up here for magnets.", "Spin–orbit coupling, which is left out, splits a partly filled f shell, and may change this gap markedly.", "Coordinates of k are in the reciprocal axes of the conventional cell.", "The remaining notes are on the crystal's structure and ground state.", "A partly filled 5f shell has several states in r²SCAN, and a calculation can end in one that is up to 0.1 eV per atom above the lowest, with another gap and another ranking of the magnetic orders.", "The ground state's moments on uranium are the spins alone, without the orbital moments that spin–orbit coupling brings. The real moments on uranium, and their order, may be quite different, or they may vanish.", "r²SCAN puts the filled 5f levels of uranium too high and the empty ones too low, so the real gap may be much wider than r²SCAN's.", "r²SCAN+rVV10 can choose the wrong magnetic order, or give one to a crystal that really has none."], "caution": "The crystal's structure or ground state is in some doubt; see the notes after the results.", "values": {"band_gap_eV": 0.82, "gap_type": "direct", "valence_top_at": "zone-boundary point k = (0.5, 0.5, −0.5)", "conduction_bottom_at": "zone-boundary point k = (0.5, 0.5, −0.5)", "least_direct_gap_eV": 0.82, "band_gap_with_spin_orbit_eV": null}, "structure": {"cell": {"a": 7.493, "b": 4.321, "c": 8.427, "beta": 107.23}, "sites": [["Cs", "1a", 0, 0, 0], ["Cs", "1e", 0.5, 0.5, 0], ["Ac", "1f", 0, 0.5, 0.5], ["U", "1g", 0.5, 0, 0.5], ["S", "2m", 0.2439, 0, 0.6933], ["S", "2n", 0.2834, 0.5, 0.3128]], "relaxed_in": "r²SCAN+rVV10", "starting_structure": "a calculated one from the Alexandria database"}, "ground_state": {"method": "r²SCAN+rVV10", "program": "dft", "energy_above_hull_meV_per_atom": 14, "band_gap_eV": 0.05, "band_gap_with_spin_orbit_eV": 0.0, "magnetic_order": "ferromagnetic", "kind_of_order_is_decided_in_this_method": false}, "notes_on_the_results": {"notes": ["Both edges belong to the majority spin.", "The remaining notes are on the crystal's structure and ground state.", "The magnetic order is undecided, since the lowest states are too close to rank with confidence."]}, "run_times": {"this_property": ["HSE06 single point with band energies, 3 runs (8 atoms, 45 k-points, spin-polarised): from 12 min (bands at 8 k-points) to 18 min (bands at 7 k-points) on 16 vCPUs, summing to 47 min.", "PBEsol+U single point, 2 runs (8 atoms, 12 k-points, spin-polarised): 20 s to 3.2 min each on 4 vCPUs (Intel Xeon).", "PBEsol+U search for the lowest filling of the orbitals (8 atoms, 12 k-points, spin-polarised, light settings): 2.4 min on 4 vCPUs (Intel Xeon).", "Together these used 13 vCPU-hours."]}}